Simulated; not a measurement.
{"material": "Al on InGaP₂(001)", "family": "semiconductors under one contact", "design": {"semiconductor": "InGaP2", "face": "(001)", "contact": "Al"}, "name": "Al on InGaP₂(001)", "semiconductor": "InGaP2", "semiconductor_face": "(001)", "contact": "Al", "contact_structure": "fcc", "contact_space_group": "Fm-3m", "spin": "none, so any magnetic order is left out", "terminating_element": null, "segregated_element": null, "method": "Periodic cells of alternating semiconductor and contact, each with two interfaces and its own orientation of the contact, which takes the strain. The learned potential PET-MAD chose each cell's endings and arrangement. Our DFT code then relaxed all but the semiconductor's middle in r²SCAN (PAW, 480 eV). A barrier joins r²SCAN's Fermi level to the bulk's HSE06 band edges through the electrostatic potential in that middle, with spin–orbit coupling in the valence edge. It and the interface energy are means of the cell's two interfaces. The interface energy is against the bulk semiconductor and the strained contact, whose strain energy is the learned potential's, at the chemical potentials given, which are in the middle of any range that is left free, and against the pure element for any added atoms. That with no reservoir has each cell at the potentials that favour it least, of those that the two crystals allow with the difference between the two mixed elements held as given. A relaxation has settled once its forces are under 0.12 eV/Å and the next step promises under 0.03 eV, or once they are under 0.35 eV/Å and two steps have gained under 0.03 eV.", "check_against_measurements": {"summary": "The calculated electron barriers were compared with 84 published values, for cleanly laid metals and a few silicides on 16 semiconductors, and their difference between two semiconductors under one contact was 0.42 eV off (root mean square), or 0.38 eV without two partly finished cases. Diamond, SiC, GaN and ZnO were then set aside, as their barriers had been 0.6 to 1.2 eV off in separate checks of changing the contact, and on the other eleven it was 0.30 eV off, against 0.58 eV for predicting none, with barriers that were 0.16 eV too low on average, and nearly 0.4 eV on ZnS, ZnTe and CdTe. The difference between two contacts on one III–V crystal was worse than predicting none, and so was that between two nitrides or other such compounds on Si or Ge. On Ge, counting a later comparison, six of the seven contacts that were calculated under 0.35 eV measure 0.49 to 0.60. The ordered alloys, InAs, GaSb, AlSb, AlP, BP, BAs, BeTe, CdSe, the polar faces of CdS, compound contacts on any of these but Si and Ge, hole barriers, interface energies and the effect of changing the face are unchecked.", "properties": {"electron barrier": {"bar": "missed, with an error in a change of 0.42 eV, against a bar of 0.40 and 1.50 for predicting no change, once two partly finished cases are counted", "least_change_taken_as_resolved": "0.45 eV"}}, "failed": {"a barrier's change between two contacts on one III–V crystal": "an error in a change of 0.22 eV, against a bar of 0.40 and 0.17 for predicting no change", "a barrier's change between two nitrides or other such compounds on Si or Ge": "an error in a change of 0.36 eV, against a bar of 0.40 and 0.26 for predicting no change"}}, "notes": ["every interface is clean and at 0 K; the search lets the outer 3 to 4 Å of each crystal mix, which for a reactive metal can take up most or all of the contact, as that may be only 11 Å thick", "the search is short and can miss the lowest arrangement, and the barriers have no image lowering or band bending", "the k-mesh is shifted to leave out the zone's centre, so states at a band's very edge aren't sampled; a negative barrier means that the Fermi level lies in the band, and its size is rough", "VASP supplied the band edges' small steps from the k-mesh to the true extrema, and the spin–orbit shift", "the two mixed elements' chemical potentials differ as the energies of formation of InP and GaP do, or as nearly as the contact allows", "InGaP₂ is an ordered crystal, which stands for the alloy with equal parts"], "caution": "Some of these results are doubtful; see the notes after them.", "electron_barrier_eV": 0.85, "hole_barrier_eV": 0.88, "hse06_band_gap_eV": 1.73, "interface_energy_J_per_m2": 0.28, "interface_energy_with_no_reservoir_J_per_m2": 0.57, "values_are": "means over the cells", "cells_without_a_result": 0, "barrier_standard_error_eV": 0.07, "barrier_standard_error_is": "from the 0.14 eV by which such a contact's cells usually scatter", "chemical_potentials_against_the_elements_eV": {"In": -0.35, "Ga": -0.64, "P": -0.35, "Al": 0.0}, "cells": [{"contact_face": "(110)", "contact_strains_percent": [0.2, -5.5], "area_angstrom2": 64.1, "formula": "Al50Ga16In16P40", "electron_barrier_eV": 0.76, "hole_barrier_eV": 0.97, "interface_energy_J_per_m2": 0.21, "k_mesh": [6, 2, 1], "largest_force_eV_per_angstrom": 0.08, "relaxation_settled": true, "thickest_mixed_layer_angstrom": 1.4, "contact_atoms": 50, "contact_atoms_over_3.6_angstrom_from_the_semiconductors": 26, "structure_from_the_learned_potential": {"lattice_angstrom": [[4.002, 4.002, 0.0], [-8.004, 8.004, 0.0], [2.649, 1.308, 39.292]], "species": ["Al", "Al", "Al", "Al", "Al", "Al", "Al", "Al", "Al", "Al", "Al", "P", "P", "Al", "Al", "Al", "Al", "Al", "P", "P", "P", "P", "In", "In", "In", "In", "P", "P", "P", "P", "Ga", "Ga", "Ga", "Ga", "P", "P", "P", "P", "In", "In", "In", "In", "P", "P", "P", "P", "Ga", "Ga", "Ga", "Ga", "P", "P", "P", "P", "In", "In", "In", "In", "P", "P", "P", "P", "Ga", "Ga", "Ga", "Ga", "P", "P", "P", "P", "In", "In", "In", "In", "P", "P", "P", "P", "Ga", "Ga", "Ga", "Ga", "P", "P", "P", "P", "Al", "Al", "Al", "Al", "P", "P", "Al", "Al", "Al", "Al", "Al", "Al", "Al", "Al", "Al", "Al", "Al", "Al", "Al", "Al", "Al", "Al", "Al", "Al", "Al", "Al", "Al", "Al", "Al", "Al", "Al", "Al", "Al", "Al", "Al", "Al"], "cartesian_positions_angstrom": [[-0.35, 6.303, -16.554], [0.383, 1.716, -16.518], [-2.996, 8.964, -16.567], [-2.307, 4.302, -16.5], [-4.976, 7.072, -16.561], [2.351, 3.7, -16.466], [-4.654, 4.825, -15.138], [-3.301, 11.18, -15.118], [1.997, 6.004, -15.085], [-2.588, 6.597, -14.953], [-5.368, 9.423, -14.917], [0.164, 2.039, -13.996], [-0.17, 6.0, -13.989], [-2.956, 8.908, -13.567], [-5.005, 7.079, -13.557], [0.002, 4.019, -12.72], [0.001, 0.002, -12.69], [-4.003, 4.036, -12.675], [-5.976, 7.923, -11.467], [-2.024, 8.099, -11.451], [1.996, 4.008, -11.436], [-1.988, 4.012, -11.434], [-5.958, 9.969, -9.92], [-2.04, 6.051, -9.914], [-1.999, 2.008, -9.854], [-6.003, 6.016, -9.813], [0.029, 1.995, -8.358], [-0.025, 6.019, -8.355], [-3.988, 6.021, -8.307], [-4.015, 10.001, -8.307], [0.012, 8.008, -7.02], [-3.999, 8.011, -6.994], [-0.007, 0.008, -7.019], [0.003, 4.007, -7.044], [-1.987, 8.005, -5.716], [-6.01, 8.002, -5.716], [1.993, 4.007, -5.726], [-1.987, 3.996, -5.727], [-2.001, 6.003, -4.164], [-6.003, 6.003, -4.164], [2.001, 2.001, -4.164], [2.001, 6.003, -4.164], [0.0, 6.003, -2.616], [-4.002, 6.003, -2.616], [-4.002, 10.005, -2.616], [0.0, 2.001, -2.616], [0.0, 8.004, -1.308], [-4.002, 8.004, -1.308], [0.0, 0.0, -1.308], [0.0, 4.002, -1.308], [-2.001, 8.004, 0.0], [-6.003, 8.004, 0.0], [2.001, 4.002, 0.0], [-2.001, 4.002, 0.0], [-2.001, 6.003, 1.549], [-6.003, 6.003, 1.549], [2.001, 2.001, 1.549], [2.001, 6.003, 1.549], [0.0, 6.003, 3.098], [-4.002, 6.003, 3.098], [-4.002, 10.005, 3.098], [0.0, 2.001, 3.098], [0.0, 8.004, 4.406], [-4.002, 8.004, 4.406], [0.0, 0.0, 4.406], [0.0, 4.002, 4.406], [-1.998, 7.999, 5.714], [-6.007, 8.002, 5.717], [2.006, 3.992, 5.717], [-2.003, 3.997, 5.714], [-1.999, 1.995, 7.256], [-2.008, 10.002, 7.256], [-2.002, 5.998, 7.259], [-6.006, 9.999, 7.269], [0.003, 5.976, 8.813], [-4.008, 6.01, 8.812], [-0.008, 2.013, 8.826], [-4.001, 9.97, 8.824], [-0.003, 7.994, 10.065], [-8.006, 7.992, 10.077], [-4.003, 7.981, 10.164], [-0.003, 4.002, 10.163], [-2.072, 4.008, 11.452], [-1.932, 7.961, 11.455], [2.048, 3.99, 11.458], [-6.053, 7.982, 11.459], [-1.96, 2.014, 12.765], [-2.051, 9.954, 12.765], [-6.006, 9.988, 12.788], [-2.0, 5.982, 12.818], [0.039, 2.465, 14.063], [-4.047, 9.495, 14.057], [-4.165, 7.062, 14.33], [0.152, 4.904, 14.325], [-2.005, 5.991, 15.471], [2.559, 5.283, 15.539], [-6.573, 6.669, 15.543], [-0.006, 7.993, 15.535], [-5.04, 10.954, 16.848], [-6.947, 9.006, 16.817], [-2.33, 8.31, 16.968], [-1.678, 3.67, 16.952], [-4.297, 6.348, 16.999], [0.292, 5.628, 16.982], [-4.679, 8.661, 18.398], [-1.995, 5.989, 18.483], [0.67, 3.305, 18.344], [-2.706, 10.684, 18.366], [-0.001, 7.984, 18.406], [2.715, 5.305, 18.329], [-4.357, 6.332, 19.888], [-1.654, 3.606, 19.83], [-7.016, 9.015, 19.852], [-2.338, 8.352, 19.865], [0.375, 5.604, 19.881], [-5.023, 11.012, 19.814], [0.018, 7.954, 21.307], [2.687, 5.301, 21.352], [-2.707, 10.699, 21.301], [-1.982, 5.97, 21.314], [0.676, 3.302, 21.348], [-4.694, 8.69, 21.327]]}, "structure_relaxed_in_r2scan": {"lattice_angstrom": [[4.002, 4.002, 0.0], [-8.004, 8.004, 0.0], [2.604, 1.267, 39.204]], "species": ["Al", "Al", "Al", "Al", "Al", "Al", "Al", "Al", "Al", "Al", "Al", "P", "P", "Al", "Al", "Al", "Al", "Al", "P", "P", "P", "P", "In", "In", "In", "In", "P", "P", "P", "P", "Ga", "Ga", "Ga", "Ga", "P", "P", "P", "P", "In", "In", "In", "In", "P", "P", "P", "P", "Ga", "Ga", "Ga", "Ga", "P", "P", "P", "P", "In", "In", "In", "In", "P", "P", "P", "P", "Ga", "Ga", "Ga", "Ga", "P", "P", "P", "P", "In", "In", "In", "In", "P", "P", "P", "P", "Ga", "Ga", "Ga", "Ga", "P", "P", "P", "P", "Al", "Al", "Al", "Al", "P", "P", "Al", "Al", "Al", "Al", "Al", "Al", "Al", "Al", "Al", "Al", "Al", "Al", "Al", "Al", "Al", "Al", "Al", "Al", "Al", "Al", "Al", "Al", "Al", "Al", "Al", "Al", "Al", "Al", "Al", "Al"], "cartesian_positions_angstrom": [[-0.324, 6.329, -16.55], [0.39, 1.726, -16.516], [-2.985, 8.985, -16.532], [-2.281, 4.326, -16.508], [-4.957, 7.066, -16.527], [2.35, 3.69, -16.494], [-4.627, 4.827, -15.09], [-3.306, 11.2, -15.11], [1.962, 6.017, -15.102], [-2.565, 6.611, -14.931], [-5.346, 9.43, -14.966], [0.08, 2.005, -14.014], [-0.168, 5.994, -13.981], [-2.896, 8.9, -13.573], [-5.008, 7.118, -13.597], [-0.016, 3.996, -12.738], [-0.032, 0.003, -12.694], [-4.013, 3.984, -12.648], [-6.009, 7.914, -11.49], [-2.014, 8.083, -11.427], [1.971, 3.987, -11.444], [-1.99, 4.007, -11.43], [-5.959, 9.952, -9.936], [-2.041, 6.04, -9.911], [-2.003, 1.994, -9.873], [-5.999, 6.012, -9.827], [0.029, 1.986, -8.364], [-0.022, 6.01, -8.352], [-3.993, 6.015, -8.3], [-4.014, 10.0, -8.312], [0.007, 8.0, -7.023], [-4.001, 8.008, -7.001], [-0.008, 0.005, -7.026], [0.003, 3.998, -7.048], [-1.993, 8.006, -5.71], [-6.011, 8.003, -5.712], [1.995, 4.006, -5.721], [-1.992, 3.997, -5.723], [-2.001, 6.003, -4.164], [-6.003, 6.003, -4.164], [2.001, 2.001, -4.164], [2.001, 6.003, -4.164], [0.0, 6.003, -2.616], [-4.002, 6.003, -2.616], [-4.002, 10.005, -2.616], [0.0, 2.001, -2.616], [0.0, 8.004, -1.308], [-4.002, 8.004, -1.308], [0.0, 0.0, -1.308], [0.0, 4.002, -1.308], [-2.001, 8.004, 0.0], [-6.003, 8.004, 0.0], [2.001, 4.002, 0.0], [-2.001, 4.002, 0.0], [-2.001, 6.003, 1.549], [-6.003, 6.003, 1.549], [2.001, 2.001, 1.549], [2.001, 6.003, 1.549], [0.0, 6.003, 3.098], [-4.002, 6.003, 3.098], [-4.002, 10.005, 3.098], [0.0, 2.001, 3.098], [0.0, 8.004, 4.406], [-4.002, 8.004, 4.406], [0.0, 0.0, 4.406], [0.0, 4.002, 4.406], [-1.997, 8.004, 5.712], [-6.007, 8.007, 5.716], [2.004, 3.998, 5.716], [-2.003, 4.002, 5.714], [-1.998, 1.999, 7.266], [-2.001, 10.006, 7.266], [-1.997, 6.004, 7.269], [-6.004, 10.004, 7.28], [0.006, 5.986, 8.819], [-4.0, 6.021, 8.816], [-0.006, 2.022, 8.828], [-3.995, 9.982, 8.824], [0.008, 8.006, 10.08], [-8.002, 8.001, 10.088], [-3.992, 7.997, 10.176], [-0.008, 4.01, 10.18], [-2.07, 4.037, 11.479], [-1.922, 7.978, 11.462], [2.051, 4.0, 11.458], [-6.049, 8.003, 11.46], [-1.981, 2.02, 12.777], [-2.035, 9.981, 12.771], [-6.003, 10.005, 12.801], [-1.97, 6.021, 12.865], [0.016, 2.48, 14.056], [-4.018, 9.502, 14.037], [-4.142, 7.087, 14.362], [0.147, 4.895, 14.354], [-1.985, 6.004, 15.526], [2.615, 5.217, 15.529], [-6.611, 6.708, 15.541], [0.002, 8.028, 15.515], [-5.054, 10.953, 16.911], [-6.945, 8.996, 16.916], [-2.338, 8.336, 16.982], [-1.657, 3.656, 16.924], [-4.316, 6.324, 16.992], [0.329, 5.647, 16.959], [-4.682, 8.636, 18.42], [-1.985, 5.974, 18.472], [0.648, 3.32, 18.322], [-2.712, 10.666, 18.393], [-0.0, 7.977, 18.41], [2.701, 5.302, 18.344], [-4.358, 6.3, 19.851], [-1.67, 3.613, 19.8], [-7.012, 8.995, 19.839], [-2.338, 8.333, 19.836], [0.336, 5.606, 19.855], [-5.032, 10.976, 19.785], [-0.001, 7.944, 21.262], [2.645, 5.285, 21.29], [-2.722, 10.655, 21.238], [-2.008, 5.959, 21.262], [0.642, 3.282, 21.278], [-4.695, 8.642, 21.257]]}}, {"contact_face": "(100)", "contact_strains_percent": [0.2, 0.2], "area_angstrom2": 64.1, "formula": "Al48Ga16In16P36", "electron_barrier_eV": 0.73, "hole_barrier_eV": 1.01, "interface_energy_J_per_m2": 0.37, "k_mesh": [4, 4, 1], "largest_force_eV_per_angstrom": 0.038, "relaxation_settled": true, "thickest_mixed_layer_angstrom": 0.0, "contact_atoms": 48, "contact_atoms_over_3.6_angstrom_from_the_semiconductors": 32, "structure_from_the_learned_potential": {"lattice_angstrom": [[8.004, 0.0, 0.0], [0.0, 8.004, 0.0], [-2.008, -1.997, 37.613]], "species": ["Al", "Al", "Al", "Al", "Al", "Al", "Al", "Al", "Al", "Al", "Al", "Al", "P", "P", "P", "P", "In", "In", "In", "In", "P", "P", "P", "P", "Ga", "Ga", "Ga", "Ga", "P", "P", "P", "P", "In", "In", "In", "In", "P", "P", "P", "P", "Ga", "Ga", "Ga", "Ga", "P", "P", "P", "P", "In", "In", "In", "In", "P", "P", "P", "P", "Ga", "Ga", "Ga", "Ga", "P", "P", "P", "P", "In", "In", "In", "In", "P", "P", "P", "P", "Ga", "Ga", "Ga", "Ga", "P", "P", "P", "P", "Al", "Al", "Al", "Al", "Al", "Al", "Al", "Al", "Al", "Al", "Al", "Al", "Al", "Al", "Al", "Al", "Al", "Al", "Al", "Al", "Al", "Al", "Al", "Al", "Al", "Al", "Al", "Al", "Al", "Al", "Al", "Al", "Al", "Al", "Al", "Al"], "cartesian_positions_angstrom": [[2.004, 4.005, -14.866], [2.004, 0.003, -14.866], [6.006, 4.005, -14.866], [6.006, 0.003, -14.866], [0.003, 6.008, -14.695], [4.005, 2.006, -14.695], [8.007, 2.006, -14.695], [4.005, 6.008, -14.695], [8.01, 8.009, -12.84], [4.008, 4.008, -12.84], [4.008, 0.006, -12.84], [8.01, 4.008, -12.84], [6.008, 4.01, -11.462], [2.006, 0.008, -11.462], [6.008, 0.008, -11.462], [2.006, 4.01, -11.462], [2.002, 2.01, -9.878], [6.004, 2.01, -9.878], [6.004, 6.012, -9.878], [2.002, 6.012, -9.878], [0.001, 6.009, -8.331], [4.003, 2.007, -8.332], [4.003, 6.009, -8.332], [0.001, 2.007, -8.332], [0.003, 0.006, -7.02], [0.003, 4.008, -7.02], [4.005, 8.01, -7.02], [4.005, 4.008, -7.02], [6.006, -0.0, -5.721], [6.006, 4.002, -5.721], [2.004, 8.004, -5.721], [2.004, 4.002, -5.721], [6.003, 6.003, -4.164], [6.003, 2.001, -4.164], [2.001, 6.003, -4.164], [2.001, 2.001, -4.164], [8.004, 6.003, -2.616], [0.0, 2.001, -2.616], [4.002, 6.003, -2.616], [4.002, 2.001, -2.616], [0.0, 0.0, -1.308], [0.0, 4.002, -1.308], [4.002, 8.004, -1.308], [4.002, 4.002, -1.308], [6.003, 0.0, 0.0], [6.003, 4.002, 0.0], [2.001, 8.004, 0.0], [2.001, 4.002, 0.0], [6.003, 6.003, 1.549], [6.003, 2.001, 1.549], [2.001, 6.003, 1.549], [2.001, 2.001, 1.549], [8.004, 6.003, 3.098], [0.0, 2.001, 3.098], [4.002, 6.003, 3.098], [4.002, 2.001, 3.098], [0.0, 0.0, 4.406], [0.0, 4.002, 4.406], [4.002, 8.004, 4.406], [4.002, 4.002, 4.406], [6.004, -0.005, 5.714], [6.004, 3.997, 5.714], [2.002, 7.999, 5.714], [2.002, 3.996, 5.714], [6.0, 1.996, 7.259], [1.999, 1.996, 7.259], [6.001, 5.998, 7.259], [1.999, 5.998, 7.259], [4.0, 1.991, 8.819], [8.001, 1.991, 8.819], [4.0, 5.993, 8.818], [8.002, 5.992, 8.818], [4.0, 7.994, 10.116], [4.0, 3.992, 10.117], [8.002, 3.992, 10.117], [-0.002, 7.994, 10.117], [6.002, 3.985, 11.458], [6.002, 7.988, 11.458], [2.0, 7.988, 11.458], [2.0, 3.986, 11.458], [1.998, 1.986, 12.847], [6.0, 1.986, 12.847], [1.998, 5.988, 12.847], [6.0, 5.988, 12.847], [3.996, 2.002, 14.703], [7.998, 2.002, 14.703], [7.998, 6.004, 14.703], [3.996, 6.004, 14.703], [5.998, 4.002, 14.878], [1.996, 4.002, 14.878], [5.998, 0.0, 14.878], [1.996, 0.0, 14.878], [5.997, 6.006, 16.823], [3.997, 4.008, 16.776], [5.997, 2.003, 16.823], [3.997, 0.006, 16.776], [1.995, 6.006, 16.823], [7.999, 4.008, 16.776], [1.995, 2.003, 16.823], [7.999, 0.006, 16.776], [3.997, 6.007, 18.799], [1.996, 4.005, 18.826], [3.997, 2.005, 18.799], [1.996, 0.003, 18.826], [7.999, 6.007, 18.799], [5.999, 4.005, 18.826], [7.999, 2.005, 18.799], [5.999, 0.003, 18.826], [1.995, 6.008, 20.802], [7.999, 4.009, 20.85], [1.995, 2.006, 20.802], [7.999, 0.007, 20.85], [5.997, 6.008, 20.802], [3.997, 4.009, 20.85], [5.997, 2.006, 20.802], [3.997, 0.007, 20.85]]}, "structure_relaxed_in_r2scan": {"lattice_angstrom": [[8.004, 0.0, 0.0], [0.0, 8.004, 0.0], [-2.008, -2.004, 37.826]], "species": ["Al", "Al", "Al", "Al", "Al", "Al", "Al", "Al", "Al", "Al", "Al", "Al", "P", "P", "P", "P", "In", "In", "In", "In", "P", "P", "P", "P", "Ga", "Ga", "Ga", "Ga", "P", "P", "P", "P", "In", "In", "In", "In", "P", "P", "P", "P", "Ga", "Ga", "Ga", "Ga", "P", "P", "P", "P", "In", "In", "In", "In", "P", "P", "P", "P", "Ga", "Ga", "Ga", "Ga", "P", "P", "P", "P", "In", "In", "In", "In", "P", "P", "P", "P", "Ga", "Ga", "Ga", "Ga", "P", "P", "P", "P", "Al", "Al", "Al", "Al", "Al", "Al", "Al", "Al", "Al", "Al", "Al", "Al", "Al", "Al", "Al", "Al", "Al", "Al", "Al", "Al", "Al", "Al", "Al", "Al", "Al", "Al", "Al", "Al", "Al", "Al", "Al", "Al", "Al", "Al", "Al", "Al"], "cartesian_positions_angstrom": [[2.003, 4.006, -14.865], [2.003, 0.004, -14.865], [6.005, 4.006, -14.865], [6.005, 0.004, -14.865], [0.002, 6.007, -14.754], [4.004, 2.005, -14.754], [8.006, 2.005, -14.754], [4.004, 6.007, -14.754], [8.006, 8.007, -12.855], [4.004, 4.005, -12.855], [4.004, 0.003, -12.855], [8.006, 4.005, -12.855], [6.005, 4.005, -11.465], [2.003, 0.003, -11.465], [6.005, 0.003, -11.465], [2.003, 4.005, -11.465], [2.002, 2.004, -9.887], [6.004, 2.004, -9.887], [6.004, 6.006, -9.887], [2.002, 6.006, -9.887], [0.001, 6.005, -8.337], [4.003, 2.003, -8.337], [4.003, 6.005, -8.337], [0.001, 2.003, -8.337], [0.001, 0.002, -7.028], [0.001, 4.004, -7.028], [4.003, 8.006, -7.028], [4.003, 4.004, -7.028], [6.004, 0.0, -5.717], [6.004, 4.003, -5.717], [2.002, 8.004, -5.717], [2.002, 4.003, -5.717], [6.003, 6.003, -4.164], [6.003, 2.001, -4.164], [2.001, 6.003, -4.164], [2.001, 2.001, -4.164], [8.004, 6.003, -2.616], [0.0, 2.001, -2.616], [4.002, 6.003, -2.616], [4.002, 2.001, -2.616], [0.0, 0.0, -1.308], [0.0, 4.002, -1.308], [4.002, 8.004, -1.308], [4.002, 4.002, -1.308], [6.003, 0.0, 0.0], [6.003, 4.002, 0.0], [2.001, 8.004, 0.0], [2.001, 4.002, 0.0], [6.003, 6.003, 1.549], [6.003, 2.001, 1.549], [2.001, 6.003, 1.549], [2.001, 2.001, 1.549], [8.004, 6.003, 3.098], [0.0, 2.001, 3.098], [4.002, 6.003, 3.098], [4.002, 2.001, 3.098], [0.0, 0.0, 4.406], [0.0, 4.002, 4.406], [4.002, 8.004, 4.406], [4.002, 4.002, 4.406], [6.003, -0.001, 5.711], [6.003, 4.001, 5.711], [2.001, 8.003, 5.711], [2.001, 4.001, 5.711], [6.002, 2.0, 7.256], [2.0, 2.0, 7.256], [6.002, 6.002, 7.256], [2.0, 6.002, 7.256], [4.001, 1.999, 8.8], [8.003, 1.999, 8.8], [4.0, 6.001, 8.8], [8.003, 6.001, 8.8], [4.0, 8.002, 10.1], [4.0, 4.0, 10.1], [8.002, 4.0, 10.1], [-0.002, 8.002, 10.1], [6.0, 4.0, 11.437], [6.0, 8.002, 11.437], [1.998, 8.002, 11.437], [1.998, 4.0, 11.437], [1.997, 1.998, 12.838], [5.999, 1.998, 12.838], [1.997, 6.001, 12.838], [5.999, 6.001, 12.838], [3.998, 2.0, 14.715], [8.0, 2.0, 14.715], [8.0, 6.002, 14.715], [3.998, 6.002, 14.715], [5.998, 4.0, 14.833], [1.996, 4.0, 14.833], [5.998, -0.002, 14.833], [1.996, -0.002, 14.833], [5.998, 6.002, 16.894], [3.997, 4.001, 16.82], [5.998, 2.0, 16.894], [3.997, -0.001, 16.82], [1.996, 6.002, 16.894], [7.999, 4.001, 16.82], [1.996, 2.0, 16.894], [7.999, -0.001, 16.82], [3.997, 6.003, 18.9], [1.996, 4.002, 18.883], [3.997, 2.001, 18.9], [1.996, 0.0, 18.883], [7.999, 6.003, 18.9], [5.998, 4.002, 18.883], [7.999, 2.001, 18.9], [5.998, 0.0, 18.883], [1.996, 6.004, 20.894], [7.999, 4.003, 20.964], [1.996, 2.002, 20.894], [7.999, 0.001, 20.964], [5.998, 6.004, 20.894], [3.997, 4.003, 20.964], [5.998, 2.002, 20.894], [3.997, 0.001, 20.964]]}}, {"contact_face": "(110)", "contact_strains_percent": [0.2, -5.5], "area_angstrom2": 64.1, "formula": "Al52Ga16In16P40", "electron_barrier_eV": 1.0, "hole_barrier_eV": 0.74, "interface_energy_J_per_m2": 0.14, "k_mesh": [4, 4, 1], "largest_force_eV_per_angstrom": 0.102, "relaxation_settled": true, "thickest_mixed_layer_angstrom": 1.2, "contact_atoms": 52, "contact_atoms_over_3.6_angstrom_from_the_semiconductors": 35, "structure_from_the_learned_potential": {"lattice_angstrom": [[8.004, 0.0, 0.0], [0.0, 8.004, 0.0], [-2.008, 0.653, 39.99]], "species": ["Al", "Al", "Al", "Al", "Al", "Al", "Al", "Al", "Al", "Al", "Al", "Al", "Al", "Al", "P", "P", "Al", "Al", "Al", "Al", "P", "P", "P", "P", "In", "In", "In", "In", "P", "P", "P", "P", "Ga", "Ga", "Ga", "Ga", "P", "P", "P", "P", "In", "In", "In", "In", "P", "P", "P", "P", "Ga", "Ga", "Ga", "Ga", "P", "P", "P", "P", "In", "In", "In", "In", "P", "P", "P", "P", "Ga", "Ga", "Ga", "Ga", "P", "P", "P", "P", "In", "In", "In", "In", "P", "P", "P", "P", "Ga", "Ga", "Ga", "Ga", "P", "P", "P", "P", "Al", "Al", "Al", "Al", "P", "P", "Al", "Al", "Al", "Al", "Al", "Al", "Al", "Al", "Al", "Al", "Al", "Al", "Al", "Al", "Al", "Al", "Al", "Al", "Al", "Al", "Al", "Al", "Al", "Al", "Al", "Al", "Al", "Al", "Al", "Al"], "cartesian_positions_angstrom": [[3.993, 2.013, -17.236], [-0.005, 2.013, -17.236], [3.979, 7.319, -17.232], [0.01, 7.319, -17.232], [3.982, 4.694, -17.249], [0.007, 4.695, -17.248], [1.994, 0.658, -15.826], [5.996, 0.644, -15.81], [1.994, 3.37, -15.816], [5.996, 3.372, -15.855], [2.001, 6.015, -15.388], [6.003, 6.005, -15.381], [3.999, 2.016, -14.487], [-0.01, 2.016, -14.487], [4.0, 6.017, -13.992], [8.006, 6.018, -13.992], [4.005, 0.019, -12.767], [8.006, 0.019, -12.767], [8.014, 4.012, -12.768], [4.008, 4.012, -12.768], [6.005, 0.04, -11.441], [2.003, 0.041, -11.442], [6.01, 3.98, -11.444], [2.008, 3.979, -11.442], [6.006, 6.011, -9.904], [2.004, 6.012, -9.904], [6.004, 2.012, -9.856], [2.002, 2.01, -9.856], [4.004, 6.009, -8.343], [0.002, 6.008, -8.343], [4.003, 2.006, -8.311], [0.001, 2.006, -8.311], [0.003, -0.002, -7.022], [0.003, 4.016, -7.022], [4.006, 8.002, -7.021], [4.005, 4.016, -7.022], [6.007, -0.003, -5.717], [6.006, 4.005, -5.717], [2.005, 8.001, -5.718], [2.004, 4.005, -5.718], [6.003, 6.003, -4.164], [6.003, 2.001, -4.164], [2.001, 6.003, -4.164], [2.001, 2.001, -4.164], [8.004, 6.003, -2.616], [0.0, 2.001, -2.616], [4.002, 6.003, -2.616], [4.002, 2.001, -2.616], [0.0, 0.0, -1.308], [0.0, 4.002, -1.308], [4.002, 8.004, -1.308], [4.002, 4.002, -1.308], [6.003, 0.0, 0.0], [6.003, 4.002, 0.0], [2.001, 8.004, 0.0], [2.001, 4.002, 0.0], [6.003, 6.003, 1.549], [6.003, 2.001, 1.549], [2.001, 6.003, 1.549], [2.001, 2.001, 1.549], [8.004, 6.003, 3.098], [0.0, 2.001, 3.098], [4.002, 6.003, 3.098], [4.002, 2.001, 3.098], [0.0, 0.0, 4.406], [0.0, 4.002, 4.406], [4.002, 8.004, 4.406], [4.002, 4.002, 4.406], [5.993, -0.004, 5.714], [5.997, 3.996, 5.707], [2.012, 7.999, 5.715], [2.008, 3.996, 5.707], [2.018, 2.0, 7.263], [2.019, 5.994, 7.261], [5.983, 2.0, 7.263], [5.983, 5.994, 7.261], [-0.001, 1.988, 8.773], [-0.001, 5.996, 8.769], [4.0, 2.01, 8.855], [4.001, 5.974, 8.852], [8.003, 3.994, 10.058], [8.001, 7.992, 10.073], [4.003, 7.992, 10.129], [3.999, 3.992, 10.216], [1.97, 7.986, 11.417], [6.034, 7.987, 11.425], [1.903, 3.984, 11.469], [6.099, 3.985, 11.469], [1.847, 1.949, 12.784], [1.848, 6.015, 12.786], [6.156, 1.955, 12.788], [6.152, 6.013, 12.793], [3.999, 2.132, 13.785], [3.997, 5.819, 13.794], [0.004, 1.487, 14.725], [8.007, 6.467, 14.728], [3.992, 3.972, 15.316], [7.974, 3.974, 15.552], [3.99, 6.728, 15.894], [3.995, 1.218, 15.88], [6.42, 7.98, 16.436], [1.574, 7.985, 16.455], [1.898, 5.34, 16.893], [1.912, 2.629, 16.892], [6.068, 5.339, 16.907], [6.056, 2.62, 16.911], [3.986, 3.99, 18.289], [7.99, 3.984, 18.393], [3.986, 6.662, 18.547], [7.988, 6.678, 18.396], [3.982, 1.314, 18.524], [7.988, 1.291, 18.38], [1.985, 5.317, 19.818], [5.989, 5.318, 19.82], [1.974, 7.999, 19.886], [5.996, 8.001, 19.888], [1.985, 2.66, 19.819], [5.988, 2.66, 19.82], [7.989, 6.651, 21.272], [3.986, 6.658, 21.377], [7.99, 1.337, 21.299], [3.987, 1.336, 21.363], [7.99, 3.989, 21.312], [3.988, 3.998, 21.257]]}, "structure_relaxed_in_r2scan": {"lattice_angstrom": [[8.004, 0.0, 0.0], [0.0, 8.004, 0.0], [-2.008, 0.637, 40.099]], "species": ["Al", "Al", "Al", "Al", "Al", "Al", "Al", "Al", "Al", "Al", "Al", "Al", "Al", "Al", "P", "P", "Al", "Al", "Al", "Al", "P", "P", "P", "P", "In", "In", "In", "In", "P", "P", "P", "P", "Ga", "Ga", "Ga", "Ga", "P", "P", "P", "P", "In", "In", "In", "In", "P", "P", "P", "P", "Ga", "Ga", "Ga", "Ga", "P", "P", "P", "P", "In", "In", "In", "In", "P", "P", "P", "P", "Ga", "Ga", "Ga", "Ga", "P", "P", "P", "P", "In", "In", "In", "In", "P", "P", "P", "P", "Ga", "Ga", "Ga", "Ga", "P", "P", "P", "P", "Al", "Al", "Al", "Al", "P", "P", "Al", "Al", "Al", "Al", "Al", "Al", "Al", "Al", "Al", "Al", "Al", "Al", "Al", "Al", "Al", "Al", "Al", "Al", "Al", "Al", "Al", "Al", "Al", "Al", "Al", "Al", "Al", "Al", "Al", "Al"], "cartesian_positions_angstrom": [[3.983, 2.008, -17.25], [0.006, 2.007, -17.25], [4.009, 7.313, -17.323], [-0.024, 7.313, -17.325], [3.999, 4.693, -17.336], [-0.014, 4.692, -17.334], [1.994, 0.656, -15.81], [5.996, 0.629, -15.86], [1.995, 3.362, -15.778], [5.996, 3.365, -15.837], [2.005, 6.007, -15.345], [6.006, 5.992, -15.403], [4.012, 2.005, -14.472], [-0.021, 2.005, -14.472], [4.02, 6.011, -13.991], [7.992, 6.011, -13.991], [4.004, -0.004, -12.753], [8.008, -0.004, -12.753], [8.008, 4.017, -12.756], [4.004, 4.017, -12.756], [6.006, 0.031, -11.441], [2.004, 0.034, -11.445], [6.006, 3.983, -11.447], [2.004, 3.972, -11.445], [6.005, 6.008, -9.905], [2.003, 6.005, -9.908], [6.005, 2.008, -9.866], [2.003, 2.004, -9.859], [4.003, 6.005, -8.348], [0.003, 6.004, -8.348], [4.005, 2.003, -8.322], [0.0, 2.003, -8.321], [0.002, -0.004, -7.026], [0.002, 4.009, -7.025], [4.004, 8.0, -7.026], [4.004, 4.009, -7.025], [6.005, -0.002, -5.716], [6.004, 4.005, -5.716], [2.003, 8.003, -5.716], [2.003, 4.005, -5.716], [6.003, 6.003, -4.164], [6.003, 2.001, -4.164], [2.001, 6.003, -4.164], [2.001, 2.001, -4.164], [8.004, 6.003, -2.616], [0.0, 2.001, -2.616], [4.002, 6.003, -2.616], [4.002, 2.001, -2.616], [0.0, 0.0, -1.308], [0.0, 4.002, -1.308], [4.002, 8.004, -1.308], [4.002, 4.002, -1.308], [6.003, 0.0, 0.0], [6.003, 4.002, 0.0], [2.001, 8.004, 0.0], [2.001, 4.002, 0.0], [6.003, 6.003, 1.549], [6.003, 2.001, 1.549], [2.001, 6.003, 1.549], [2.001, 2.001, 1.549], [8.004, 6.003, 3.098], [0.0, 2.001, 3.098], [4.002, 6.003, 3.098], [4.002, 2.001, 3.098], [0.0, 0.0, 4.406], [0.0, 4.002, 4.406], [4.002, 8.004, 4.406], [4.002, 4.002, 4.406], [5.994, -0.004, 5.718], [5.997, 3.999, 5.71], [2.01, 8.001, 5.718], [2.007, 3.999, 5.711], [2.019, 2.002, 7.264], [2.021, 5.994, 7.265], [5.984, 2.002, 7.263], [5.983, 5.994, 7.264], [-0.001, 1.996, 8.77], [-0.001, 5.997, 8.771], [4.002, 2.014, 8.849], [4.002, 5.976, 8.854], [8.003, 3.996, 10.063], [8.003, 7.998, 10.065], [4.003, 7.998, 10.13], [4.002, 3.992, 10.222], [1.966, 7.995, 11.415], [6.038, 7.995, 11.42], [1.901, 3.998, 11.481], [6.101, 3.998, 11.483], [1.875, 1.96, 12.775], [1.886, 6.031, 12.79], [6.129, 1.962, 12.779], [6.118, 6.03, 12.795], [4.001, 2.126, 13.791], [4.0, 5.842, 13.797], [0.003, 1.538, 14.677], [8.008, 6.461, 14.652], [3.992, 3.979, 15.275], [7.979, 4.009, 15.51], [3.992, 6.712, 15.917], [3.993, 1.24, 15.896], [6.471, 7.979, 16.368], [1.521, 7.98, 16.383], [1.879, 5.369, 16.908], [1.885, 2.626, 16.855], [6.09, 5.369, 16.925], [6.086, 2.622, 16.872], [3.983, 3.972, 18.308], [7.99, 3.992, 18.389], [3.984, 6.648, 18.601], [7.989, 6.689, 18.483], [3.984, 1.279, 18.578], [7.99, 1.284, 18.438], [1.989, 5.307, 19.865], [5.983, 5.307, 19.865], [1.98, 7.98, 19.926], [5.992, 7.98, 19.924], [1.993, 2.651, 19.854], [5.979, 2.651, 19.854], [7.987, 6.637, 21.321], [3.986, 6.634, 21.376], [7.988, 1.342, 21.308], [3.987, 1.298, 21.38], [7.988, 3.986, 21.343], [3.987, 3.964, 21.329]]}}, {"contact_face": "(100)", "contact_strains_percent": [0.2, 0.2], "area_angstrom2": 80.1, "formula": "Al60Ga20In20P48", "electron_barrier_eV": 0.93, "hole_barrier_eV": 0.8, "interface_energy_J_per_m2": 0.4, "rough_electron_barriers_at_the_semiconductors_upper_and_lower_faces_from_the_field_in_its_middle_eV": [1.0, 0.87], "k_mesh": [4, 4, 1], "largest_force_eV_per_angstrom": 0.048, "relaxation_settled": true, "thickest_mixed_layer_angstrom": 1.4, "contact_atoms": 60, "contact_atoms_over_3.6_angstrom_from_the_semiconductors": 40, "structure_from_the_learned_potential": {"lattice_angstrom": [[4.002, 8.004, 0.0], [-8.004, 4.002, 0.0], [-0.483, 1.844, 38.658]], "species": ["Al", "Al", "Al", "Al", "Al", "Al", "Al", "Al", "Al", "Al", "P", "Al", "Al", "Al", "Al", "Al", "P", "P", "P", "P", "P", "In", "In", "In", "In", "In", "P", "P", "P", "P", "P", "Ga", "Ga", "Ga", "Ga", "Ga", "P", "P", "P", "P", "P", "In", "In", "In", "In", "In", "P", "P", "P", "P", "P", "Ga", "Ga", "Ga", "Ga", "Ga", "P", "P", "P", "P", "P", "In", "In", "In", "In", "In", "P", "P", "P", "P", "P", "Ga", "Ga", "Ga", "Ga", "Ga", "P", "P", "P", "P", "P", "In", "In", "In", "In", "In", "P", "P", "P", "P", "P", "Ga", "Ga", "Ga", "Ga", "Ga", "P", "P", "P", "P", "P", "Al", "Al", "Al", "Al", "Al", "P", "P", "Al", "Al", "Al", "Al", "Al", "Al", "Al", "Al", "Al", "Al", "Al", "Al", "Al", "Al", "Al", "Al", "Al", "Al", "Al", "Al", "Al", "Al", "Al", "Al", "Al", "Al", "Al", "Al", "Al", "Al", "Al", "Al", "Al", "Al", "Al", "Al", "Al", "Al", "Al", "Al"], "cartesian_positions_angstrom": [[-1.43, 1.588, -15.248], [-6.417, 5.202, -15.234], [-0.844, 4.549, -15.183], [-3.343, 7.611, -15.151], [-0.468, 7.285, -15.111], [2.277, 6.826, -15.107], [1.913, 4.142, -15.104], [-3.695, 4.818, -15.092], [-2.942, 10.401, -15.025], [-4.156, 2.037, -15.001], [0.108, 1.677, -13.501], [-3.995, 8.736, -12.85], [-3.999, 3.504, -12.752], [-0.022, 8.531, -12.752], [0.029, 3.917, -12.744], [-4.001, 11.544, -12.542], [-2.046, 8.1, -11.521], [-5.937, 8.108, -11.507], [-2.005, 3.991, -11.472], [1.91, 7.97, -11.412], [-5.922, 3.913, -11.378], [-2.034, 6.055, -9.968], [-5.952, 6.035, -9.962], [-1.965, 1.999, -9.868], [1.922, 6.003, -9.816], [-1.97, 9.961, -9.779], [0.055, 2.009, -8.362], [-3.994, 6.027, -8.354], [-0.08, 6.004, -8.318], [-4.028, 10.013, -8.32], [-3.954, 1.99, -8.287], [-3.99, 4.019, -7.029], [-4.014, 8.013, -7.019], [0.02, 0.014, -7.029], [-0.012, 3.996, -7.029], [0.006, 7.999, -6.994], [-5.989, 4.005, -5.721], [1.99, 4.002, -5.72], [2.02, 8.002, -5.717], [-1.999, 4.0, -5.715], [-2.008, 8.005, -5.714], [-2.001, 10.005, -4.164], [-6.003, 6.003, -4.164], [2.001, 6.003, -4.164], [-2.001, 2.001, -4.164], [-2.001, 6.003, -4.164], [0.0, 10.005, -2.616], [-4.002, 6.003, -2.616], [-4.002, 10.005, -2.616], [0.0, 2.001, -2.616], [0.0, 6.003, -2.616], [-4.002, 4.002, -1.308], [-4.002, 8.004, -1.308], [0.0, 0.0, -1.308], [0.0, 4.002, -1.308], [0.0, 8.004, -1.308], [-6.003, 4.002, 0.0], [2.001, 4.002, 0.0], [2.001, 8.004, 0.0], [-2.001, 4.002, 0.0], [-2.001, 8.004, 0.0], [-2.001, 10.005, 1.549], [-6.003, 6.003, 1.549], [2.001, 6.003, 1.549], [-2.001, 2.001, 1.549], [-2.001, 6.003, 1.549], [0.0, 10.005, 3.098], [-4.002, 6.003, 3.098], [-4.002, 10.005, 3.098], [0.0, 2.001, 3.098], [0.0, 6.003, 3.098], [-4.002, 4.002, 4.406], [-4.002, 8.004, 4.406], [0.0, 0.0, 4.406], [0.0, 4.002, 4.406], [0.0, 8.004, 4.406], [-6.003, 3.997, 5.719], [2.002, 3.99, 5.709], [2.006, 8.0, 5.715], [-2.004, 3.994, 5.714], [-2.001, 8.006, 5.71], [-2.019, 6.005, 7.25], [2.018, 5.991, 7.252], [-6.019, 5.999, 7.269], [-2.005, 1.996, 7.269], [-1.993, 10.002, 7.272], [-0.001, 5.994, 8.765], [-4.016, 6.014, 8.82], [-0.01, 1.986, 8.83], [-3.999, 1.998, 8.833], [-3.994, 9.975, 8.828], [-0.003, 7.966, 10.093], [-0.004, 4.02, 10.092], [-3.999, 4.024, 10.122], [-4.009, 11.972, 10.125], [-4.001, 7.99, 10.171], [-1.978, 4.054, 11.434], [1.973, 7.939, 11.436], [-1.948, 7.918, 11.473], [1.948, 4.042, 11.459], [-6.002, 3.985, 11.446], [-2.026, 1.998, 12.614], [-1.943, 9.946, 12.726], [-6.07, 6.023, 12.729], [1.918, 5.999, 12.904], [-1.912, 5.966, 12.948], [-3.954, 9.91, 13.949], [-4.065, 6.041, 13.971], [-0.14, 1.818, 14.369], [-3.898, 2.212, 14.395], [0.051, 5.95, 14.87], [1.748, 8.331, 15.419], [-3.996, 7.984, 15.301], [-1.213, 8.249, 15.402], [-3.405, 11.614, 15.477], [-4.668, 4.387, 15.549], [-1.767, 3.748, 15.402], [1.249, 3.594, 15.574], [-3.43, 2.172, 17.248], [0.206, 7.39, 17.528], [-0.209, 4.731, 17.527], [-0.599, 1.946, 17.286], [-2.146, 10.65, 17.592], [-2.604, 7.852, 17.622], [-3.007, 5.054, 17.595], [3.005, 7.087, 17.588], [-5.34, 8.338, 17.657], [-5.862, 5.568, 17.592], [-0.947, 9.062, 19.509], [-1.42, 6.275, 19.565], [-1.802, 3.452, 19.478], [1.823, 8.729, 19.449], [-3.741, 9.509, 19.584], [-4.228, 6.695, 19.579], [-4.587, 3.877, 19.543], [1.409, 5.902, 19.557], [0.972, 3.106, 19.553], [-7.409, 4.302, 19.51], [-2.585, 7.91, 21.561], [-3.004, 5.097, 21.601], [-3.439, 2.271, 21.498], [0.233, 7.517, 21.514], [-5.4, 8.316, 21.566], [-5.762, 5.439, 21.551], [-2.192, 10.704, 21.598], [-0.204, 4.695, 21.538], [-0.594, 1.859, 21.526], [3.022, 7.119, 21.552]]}, "structure_relaxed_in_r2scan": {"lattice_angstrom": [[4.002, 8.004, 0.0], [-8.004, 4.002, 0.0], [-0.51, 1.876, 38.661]], "species": ["Al", "Al", "Al", "Al", "Al", "Al", "Al", "Al", "Al", "Al", "P", "Al", "Al", "Al", "Al", "Al", "P", "P", "P", "P", "P", "In", "In", "In", "In", "In", "P", "P", "P", "P", "P", "Ga", "Ga", "Ga", "Ga", "Ga", "P", "P", "P", "P", "P", "In", "In", "In", "In", "In", "P", "P", "P", "P", "P", "Ga", "Ga", "Ga", "Ga", "Ga", "P", "P", "P", "P", "P", "In", "In", "In", "In", "In", "P", "P", "P", "P", "P", "Ga", "Ga", "Ga", "Ga", "Ga", "P", "P", "P", "P", "P", "In", "In", "In", "In", "In", "P", "P", "P", "P", "P", "Ga", "Ga", "Ga", "Ga", "Ga", "P", "P", "P", "P", "P", "Al", "Al", "Al", "Al", "Al", "P", "P", "Al", "Al", "Al", "Al", "Al", "Al", "Al", "Al", "Al", "Al", "Al", "Al", "Al", "Al", "Al", "Al", "Al", "Al", "Al", "Al", "Al", "Al", "Al", "Al", "Al", "Al", "Al", "Al", "Al", "Al", "Al", "Al", "Al", "Al", "Al", "Al", "Al", "Al", "Al", "Al"], "cartesian_positions_angstrom": [[-1.368, 1.598, -15.236], [-6.439, 5.229, -15.201], [-0.826, 4.539, -15.193], [-3.295, 7.632, -15.157], [-0.459, 7.268, -15.13], [2.286, 6.802, -15.11], [1.957, 4.104, -15.158], [-3.676, 4.836, -15.094], [-2.937, 10.406, -15.023], [-4.128, 2.038, -14.998], [0.112, 1.678, -13.447], [-4.032, 8.744, -12.837], [-4.006, 3.538, -12.749], [-0.034, 8.485, -12.742], [0.024, 3.904, -12.716], [-4.013, 11.534, -12.543], [-2.065, 8.093, -11.533], [-5.954, 8.097, -11.497], [-2.015, 3.998, -11.479], [1.898, 7.971, -11.41], [-5.926, 3.908, -11.383], [-2.042, 6.057, -9.97], [-5.953, 6.026, -9.966], [-1.96, 2.0, -9.881], [1.91, 6.002, -9.821], [-1.967, 9.956, -9.79], [0.054, 2.005, -8.366], [-3.998, 6.024, -8.355], [-0.087, 6.002, -8.319], [-4.031, 10.014, -8.328], [-3.952, 1.99, -8.296], [-3.994, 4.014, -7.032], [-4.016, 8.013, -7.025], [0.014, 0.009, -7.033], [-0.015, 3.992, -7.033], [0.003, 7.999, -7.0], [-5.994, 4.005, -5.723], [1.987, 4.003, -5.721], [2.014, 8.002, -5.716], [-2.002, 4.0, -5.715], [-2.012, 8.008, -5.715], [-2.001, 10.005, -4.164], [-6.003, 6.003, -4.164], [2.001, 6.003, -4.164], [-2.001, 2.001, -4.164], [-2.001, 6.003, -4.164], [0.0, 10.005, -2.616], [-4.002, 6.003, -2.616], [-4.002, 10.005, -2.616], [0.0, 2.001, -2.616], [0.0, 6.003, -2.616], [-4.002, 4.002, -1.308], [-4.002, 8.004, -1.308], [0.0, 0.0, -1.308], [0.0, 4.002, -1.308], [0.0, 8.004, -1.308], [-6.003, 4.002, 0.0], [2.001, 4.002, 0.0], [2.001, 8.004, 0.0], [-2.001, 4.002, 0.0], [-2.001, 8.004, 0.0], [-2.001, 10.005, 1.549], [-6.003, 6.003, 1.549], [2.001, 6.003, 1.549], [-2.001, 2.001, 1.549], [-2.001, 6.003, 1.549], [0.0, 10.005, 3.098], [-4.002, 6.003, 3.098], [-4.002, 10.005, 3.098], [0.0, 2.001, 3.098], [0.0, 6.003, 3.098], [-4.002, 4.002, 4.406], [-4.002, 8.004, 4.406], [0.0, 0.0, 4.406], [0.0, 4.002, 4.406], [0.0, 8.004, 4.406], [-6.003, 3.996, 5.716], [2.003, 3.992, 5.708], [2.005, 8.0, 5.711], [-2.004, 3.996, 5.713], [-2.001, 8.004, 5.71], [-2.015, 6.002, 7.257], [2.022, 5.992, 7.254], [-6.011, 5.997, 7.269], [-2.003, 1.994, 7.268], [-1.992, 9.998, 7.272], [0.007, 5.991, 8.77], [-4.01, 6.01, 8.821], [-0.006, 1.986, 8.821], [-3.996, 1.992, 8.828], [-3.992, 9.972, 8.825], [0.002, 7.965, 10.098], [0.006, 4.011, 10.092], [-3.998, 4.012, 10.122], [-4.002, 11.973, 10.119], [-3.999, 7.987, 10.174], [-1.972, 4.046, 11.431], [1.986, 7.954, 11.436], [-1.95, 7.919, 11.472], [1.955, 4.03, 11.468], [-6.003, 3.984, 11.44], [-1.996, 2.006, 12.637], [-1.956, 9.946, 12.718], [-6.051, 6.009, 12.738], [1.919, 6.007, 12.874], [-1.941, 5.96, 12.924], [-3.969, 9.861, 13.927], [-4.065, 6.009, 14.031], [-0.09, 1.795, 14.394], [-3.903, 2.197, 14.35], [0.027, 5.964, 14.798], [1.716, 8.283, 15.378], [-3.998, 7.975, 15.313], [-1.187, 8.262, 15.43], [-3.44, 11.562, 15.446], [-4.684, 4.318, 15.578], [-1.732, 3.75, 15.373], [1.191, 3.638, 15.606], [-3.432, 2.188, 17.225], [0.197, 7.432, 17.57], [-0.223, 4.748, 17.579], [-0.585, 1.968, 17.284], [-2.149, 10.669, 17.576], [-2.604, 7.872, 17.63], [-3.029, 5.065, 17.626], [3.026, 7.097, 17.605], [-5.335, 8.326, 17.672], [-5.866, 5.552, 17.602], [-0.949, 9.069, 19.538], [-1.414, 6.293, 19.564], [-1.807, 3.464, 19.491], [1.806, 8.734, 19.462], [-3.735, 9.52, 19.58], [-4.241, 6.69, 19.579], [-4.598, 3.87, 19.557], [1.403, 5.912, 19.556], [0.947, 3.118, 19.554], [-7.411, 4.319, 19.508], [-2.573, 7.933, 21.552], [-3.008, 5.109, 21.616], [-3.422, 2.267, 21.524], [0.227, 7.545, 21.519], [-5.4, 8.332, 21.572], [-5.788, 5.482, 21.579], [-2.19, 10.719, 21.588], [-0.232, 4.703, 21.525], [-0.588, 1.904, 21.557], [3.022, 7.132, 21.543]]}}], "notes_on_the_results": {"notes": ["in cells 1, 2, 3 and 4 the two interfaces together are rich in the semiconductor's anions, as the search could choose among a face's endings and add atoms; a real contact with fewer to draw on could have another barrier", "the search could add or remove atoms at the chemical potentials given, as if from a reservoir, and the interface energy includes what that gained; had the two crystals been their only source, with pure elements left over or the alloy's proportions shifted, the same cells would give 0.57 J/m², or less if those elements reacted in turn", "along (001) this ordered alloy is a stack of pure planes, and the search tried only three of each face's four endings, so which parent compound's layer meets the contact, and a surplus of up to a plane, may come from that limit or from only a slight preference"]}, "run_times": ["structure search with the learned potential PET-MAD, 6 runs (116 to 148 atoms): 422 to 757 s each on 16 vCPUs (AMD EPYC, Intel Xeon).", "r²SCAN relaxation in our DFT code, 4 runs (116 to 148 atoms): 71 to 193 s each on 16 vCPUs (AMD EPYC).", "r²SCAN single point in our DFT code (122 atoms): 367 s on 16 vCPUs (AMD EPYC).", "r²SCAN single point in our DFT code, 3 runs (116 to 148 atoms): 142 to 331 s each on 16 vCPUs (Intel Xeon)."]}